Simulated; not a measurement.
{"formula": "ZrP2Se6", "space_group": "R3", "property": "band gap", "method": {"name": "HSE06, without phonons or spin–orbit coupling, but for the values that name the coupling", "program": "dft", "known_error": "In our tests on 150 semiconductors to which it gave 1 to 4 eV, HSE06 missed the measured gap by 0.3 eV on average, and was up to about 1 eV too narrow in ionic ones."}, "notes": ["HSE06's band edges were sought on its k-mesh, at points where the ground state's bands lie at or near their edges, and where its own levels pointed to a narrower gap. So a place that symmetry doesn't fix is usually taken from those bands, and is only rough.", "Coordinates of k are in the reciprocal axes of the conventional cell."], "values": {"band_gap_eV": 2.26, "gap_type": "indirect", "valence_top_at": "near k = (0.6, −0.29, 1)", "conduction_bottom_at": "near k = (0.27, 0.24, 0.03)", "least_direct_gap_eV": 2.32, "least_direct_gap_at": "near k = (0.57, −0.33, 0.13)", "band_gap_with_spin_orbit_eV": 2.22}, "structure": {"cell": {"a": 6.484, "c": 20.136}, "sites": [["Zr", "3a", 0, 0, 0], ["P", "3a", 0, 0, 0.2771], ["P", "3a", 0, 0, 0.387], ["Se", "9b", 0.0028, 0.3598, 0.752], ["Se", "9b", 0.0066, 0.6397, 0.5794]], "relaxed_in": "r²SCAN+rVV10", "starting_structure": "a calculated one from the Alexandria database"}, "ground_state": {"method": "r²SCAN+rVV10", "program": "dft", "energy_above_hull_meV_per_atom": 0, "band_gap_eV": 1.76, "magnetic_order": "none"}, "notes_on_the_results": {"notes": ["At their nearest, the two edges' k-points lie 0.19 Å⁻¹ apart.", "The gap with spin–orbit coupling is HSE06's, less the 0.04 eV that the coupling takes from the gap in r²SCAN on this structure."]}, "run_times": {"this_property": ["HSE06 single point with band energies (9 atoms, 50 k-points, bands at 5 k-points): 31 s on 16 vCPUs (AMD EPYC).", "r²SCAN single point, 2 runs (9 atoms): 6 s (50 k-points) and 17 s (196 k-points) on 4 vCPUs (AMD EPYC).", "r²SCAN single point with band energies, 3 runs (9 atoms, 50 k-points): from 10 s (bands at 30 k-points) to 17 s (bands at 65 k-points) on 4 vCPUs (AMD EPYC), summing to 41 s.", "r²SCAN+SOC single point with band energies (9 atoms, 50 k-points, with a search for the band edges over many further k-points): 30 s on 16 vCPUs (AMD EPYC).", "Together these used 21 vCPU-minutes.", "Of these, the runs added for a study of the band edges with spin–orbit coupling (methods run: r²SCAN, r²SCAN+SOC) used 12 vCPU-minutes.", "A calculation may also rest on runs that weren't added for it."]}}